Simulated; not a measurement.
{"formula": "Ca5Al2Bi", "space_group": "I4/mcm", "property": "magnetic moments under pressure", "method": {"name": "r²SCAN, from cells of slightly less and more volume with the shape and atoms relaxed, at 0 K", "program": "dft", "known_error": "In our tests of r²SCAN on three strongly magnetic metals, the net moment's fall with pressure was within 12% of the measured one in two of them, but three times too small in YFe₂, and in 29 crystals whose d ln m/d ln V was 1 or more, another meta-GGA found no magnetic order in half, and typically differed by a factor of two in the rest."}, "notes": ["The values leave out spin–orbit coupling."], "caution": "The crystal's structure or ground state is in some doubt; see the notes after the results.", "structure": {"cell": {"a": 8.242, "c": 14.775}, "sites": [["Ca", "4c", 0, 0, 0], ["Ca", "16l", 0.174, 0.674, 0.1397], ["Al", "8h", 0.387, 0.887, 0], ["Bi", "4a", 0, 0, 0.25]], "relaxed_in": "r²SCAN", "starting_structure": "a calculated one from the Alexandria database"}, "values": {"log_moment_slope_with_log_volume": -0.3, "hydrostatic_bulk_modulus_GPa": 30.5}, "ground_state": {"method": "r²SCAN", "program": "dft", "energy_above_hull_meV_per_atom": 26, "magnetic_order": "ferromagnetic", "kind_of_order_is_decided_in_this_method": false}, "notes_on_the_results": {"notes": ["With 2% less and more volume (steps of 0.02 in ln V), and the shape and atoms relaxed, in the same magnetic order, the pressure changes by +0.63 and −0.59 GPa, which is a bulk modulus of 30.5 GPa. Each 1% of volume changes a by 0.24% and c by 0.52%.", "The integral of the spin density's size, which is 0.24 μB per atom, changes by +0.37% when squeezed and by −0.82% when stretched, so d ln m/d ln V is −0.30. The net moment changes by +0.009 and −0.018 μB per formula unit.", "The remaining notes are on the crystal's structure and ground state.", "The magnetic order is undecided, since the lowest states are too close to rank with confidence. DFT often gives a metal weak moments that the real one lacks, so this one's may not be real."]}, "run_times": {"this_property": ["r²SCAN relaxation in a fixed cell, 5 runs (16 atoms, 200 k-points, spin-polarised): from 15 s (1 step) to 1.7 min (4 steps) on 16 vCPUs, summing to 5.0 min."]}}